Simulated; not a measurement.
{"material": "amorphous SiO₂/largely crystalline HfO₂ with an oxide layer of 75% P and 25% Po", "family": "dipole layers between amorphous silica and largely crystalline hafnia", "design": {"dopant": "P", "codopant": "Po", "share": 25}, "added_cations_1e14_per_cm2": {"P": 5.44, "Po": 1.81}, "method": "Learned potentials made this structure. NEP89 quenched the two films, and PET-MAD relaxed them, and then, with every mass set to 25 u, melted the middle of the stack at 5000 K, held it at 3200 K for 4.5 ps, cooled it to 1400 K in 9 ps and then to 100 K, and relaxed it. r²SCAN at 500 eV (PAW, Γ point, dipole correction) then relaxed it for up to 12 steps, towards 0.12 eV/Å. Atoms tagged 0 stayed where the potentials put them, and those tagged 2 moved as one body. The undoped stacks' and crystalline oxides' values were calculated beforehand in the DFT code, with the same PAW files. A threshold shift is the vacuum step of a blank, which is the same stack with a layer of HfO₂, less this stack's. In trials with P alone, no chain of bonds joined the silica to the hafnia in 3 of 16 cells. The shift of such a cell is that of two separate faces with the oxide between them, and not of a bonded gate stack.", "check_against_measurements": "This method missed its check: for six elements, differences between mean shifts were 0.32 V off, where 0.25 was allowed and predicting no change gives 0.44. That supports a large change's direction, and not its size. The other quantities are unchecked. No measured shift was compared for P. No measured shift was compared for Po.", "limits": "There is no silicon channel, gate metal or fixed charge, and the layer was put at the interface by hand. The potentials have no explicit long-range electrostatics. PET-MAD's energies favour large dipoles more than r²SCAN's do, so it probably exaggerates differences between layers. The slab's free faces can set its gap. The melt's height is fixed by an assumed volume for each oxide, which the added thickness mostly repeats.", "note": "This is one small glass. Its step scatters from glass to glass by 0.6 to 1.2 V, depending on the layer, so only the mean of many is a prediction. A state's shares are as the DFT code divides it among the atoms, and another division would give other shares.", "zero_of_the_shifts": "The blank only adds HfO₂ to HfO₂, which should shift nothing, yet its vacuum step lies 0.26 ± 0.05 V from that of the stack with no layer, for an unknown cause. So the zero of these shifts is unsure by about that much, and those from the blank were mostly more negative than the measured ones.", "threshold_shift_of_all_cells_V": {"mean": -1.216, "standard_error": 0.086, "cells": 121, "mean_from_the_stack_with_no_layer": -0.967}, "r2SCAN": {"vacuum_step_hafnia_less_silica_eV": 2.36, "slab_gap_eV": 1.743, "highest_filled_state_shares": {"O": 0.96, "Si": 0.0, "Hf": 0.04, "P": 0.0, "Po": 0.0}, "lowest_empty_state_shares": {"O": 0.71, "Si": 0.26, "Hf": 0.0, "P": 0.01, "Po": 0.02}, "threshold_shift_V": -4.04, "largest_force_left_eV_per_angstrom": 0.115, "dopants": {"P": {"effective_coordination_number": 3.93, "oxygen_bond_angstrom": 1.536, "share_of_its_oxygens_on_Si": 0.26, "share_of_its_oxygens_on_Hf": 0.57}, "Po": {"effective_coordination_number": 3.92, "oxygen_bond_angstrom": 2.099, "share_of_its_oxygens_on_Si": 0.0, "share_of_its_oxygens_on_Hf": 0.75}}, "Si_O_Si_bridges": 44, "oxygens_on_one_Si": 8, "O_O_bonds": 0}, "structure_from_the_learned_potentials": {"cell_angstrom": [10.5, 10.5, 30.0], "elements": "O O Si O O Si O Si Si O O O Si O O O O O O O O O O Si O O O O O Si Si O Si Si O O O O Si O O O O Si Si O Si Si Si O O Si Si O Si O O O Si O O O Si O Si O O Si O O O Si O O Hf O O O Hf O Hf O O O O O O Hf O O Hf O O O O O Hf O Hf O Hf O Hf O Hf Hf O Hf Hf Hf O Hf O O Hf O O Hf O Hf O Hf O O O O O O O O Hf Hf O Hf O O O O Hf O Hf O O O O O P O O O P O P O O O O O O O O O O P Po P O Po O P O", "tags": "101110010000011110111100011001100101111000100010100000101101001000011010121221211211122112111121122211222212222121212122112212211112111222211212111111111111111111111111111", "positions_angstrom": [[5.578, 6.771, 15.165], [4.267, 9.809, 8.635], [2.076, 1.385, 11.53], [4.145, 4.083, 13.899], [0.586, 1.98, 11.265], [1.011, 0.326, 6.588], [6.202, 9.382, 6.714], [7.518, 1.215, 12.753], [4.406, 6.244, 7.056], [1.91, 1.123, 5.486], [3.037, 5.492, 7.447], [6.726, 3.792, 5.027], [10.164, 8.204, 6.475], [1.114, 6.464, 9.897], [9.128, 1.502, 12.872], [0.233, 1.842, 16.697], [8.787, 3.463, 11.124], [7.624, 4.59, 7.445], [2.788, 1.097, 10.083], [7.372, 10.193, 13.348], [2.286, 4.875, 11.823], [2.739, 2.438, 12.555], [8.337, 10.475, 7.705], [10.288, 6.881, 9.016], [7.386, 8.302, 8.753], [2.13, 4.133, 9.274], [8.042, 8.859, 11.314], [5.408, 3.419, 7.308], [9.9, 5.67, 8.01], [2.418, 8.986, 11.674], [8.025, 8.798, 12.914], [10.489, 1.35, 7.293], [3.357, 1.663, 6.013], [2.304, 5.414, 10.276], [8.288, 2.269, 6.373], [1.33, 7.973, 12.417], [3.753, 6.2, 10.331], [5.074, 6.369, 12.772], [7.668, 7.749, 10.202], [9.252, 4.658, 5.523], [2.946, 2.609, 7.294], [0.332, 9.541, 5.862], [2.154, 10.446, 12.316], [2.288, 4.052, 7.622], [7.985, 3.82, 6.054], [8.599, 2.178, 9.009], [7.688, 2.672, 10.233], [4.647, 9.438, 7.094], [2.78, 10.245, 9.148], [0.233, 6.815, 5.84], [1.908, 10.267, 7.812], [6.268, 4.406, 8.298], [8.918, 1.454, 7.611], [4.84, 5.424, 5.69], [2.795, 3.97, 13.08], [10.433, 8.205, 8.089], [6.233, 7.134, 10.675], [6.527, 3.708, 9.736], [7.622, 9.087, 7.368], [9.041, 6.889, 10.087], [4.16, 0.255, 6.24], [5.475, 5.844, 8.265], [9.847, 2.667, 12.035], [4.175, 7.852, 6.846], [10.364, 5.351, 6.478], [8.543, 8.26, 6.315], [1.026, 4.237, 6.621], [4.749, 7.033, 11.298], [7.262, 7.46, 13.442], [4.233, 2.712, 5.096], [7.133, 1.439, 11.153], [5.255, 3.833, 5.712], [3.254, 8.858, 20.097], [6.723, 0.788, 24.913], [6.186, 2.557, 20.828], [6.726, 4.287, 24.923], [1.472, 0.785, 24.914], [7.203, 9.568, 19.25], [2.768, 9.528, 24.545], [0.0, 9.439, 19.212], [9.212, 4.347, 20.105], [9.493, 2.535, 23.154], [5.464, 0.688, 21.19], [8.244, 3.189, 17.757], [6.91, 4.892, 18.932], [9.165, 7.787, 24.966], [6.771, 6.034, 22.961], [6.417, 6.179, 20.61], [5.562, 4.41, 21.269], [6.768, 9.537, 22.956], [3.332, 7.231, 18.706], [0.552, 0.764, 21.345], [1.74, 0.8, 19.034], [5.703, 7.871, 21.428], [6.772, 2.544, 22.959], [3.684, 3.361, 17.308], [5.64, 3.217, 14.919], [1.52, 6.031, 22.961], [2.77, 2.531, 24.547], [6.724, 7.788, 24.915], [5.378, 9.404, 20.149], [8.047, 2.835, 20.58], [8.02, 9.534, 24.54], [4.24, 9.53, 23.154], [0.106, 0.785, 23.44], [8.02, 2.533, 24.544], [5.255, 1.512, 15.754], [8.02, 6.034, 24.546], [2.769, 6.029, 24.549], [0.105, 7.784, 23.44], [3.913, 7.781, 24.972], [4.78, 10.208, 16.37], [3.918, 4.28, 24.973], [2.909, 0.566, 16.755], [5.354, 7.782, 23.444], [6.661, 9.363, 16.802], [4.242, 6.032, 23.161], [1.355, 9.479, 20.726], [1.472, 7.781, 24.916], [0.109, 4.285, 23.444], [5.306, 7.245, 19.188], [3.566, 1.607, 18.394], [9.165, 0.782, 24.965], [9.492, 9.535, 23.148], [3.086, 5.151, 19.052], [3.913, 0.776, 24.967], [1.522, 2.541, 22.96], [8.815, 10.467, 17.414], [0.237, 4.18, 21.346], [5.928, 2.622, 18.71], [10.232, 3.669, 17.327], [5.359, 4.284, 23.448], [1.354, 7.281, 18.674], [1.337, 2.487, 20.734], [3.624, 5.88, 16.871], [4.245, 2.534, 23.16], [1.518, 9.532, 22.958], [9.168, 4.282, 24.967], [5.354, 0.782, 23.442], [8.437, 6.269, 20.507], [9.967, 7.355, 19.29], [1.476, 4.284, 24.922], [8.572, 8.009, 17.897], [9.493, 6.034, 23.157], [2.105, 9.1, 10.098], [10.456, 6.271, 13.54], [6.235, 6.34, 13.857], [4.286, 9.22, 14.64], [9.93, 4.616, 15.373], [10.307, 3.89, 12.996], [0.39, 7.801, 13.656], [4.796, 0.034, 18.474], [2.96, 4.67, 17.599], [6.708, 2.274, 13.586], [3.237, 2.455, 20.194], [1.059, 8.126, 14.93], [0.24, 7.894, 21.187], [3.619, 8.371, 16.985], [9.592, 8.605, 13.435], [0.123, 3.008, 19.18], [1.73, 4.561, 14.262], [1.542, 4.528, 17.089], [6.851, 4.993, 13.95], [6.815, 3.696, 17.99], [3.532, 7.436, 15.192], [0.209, 4.81, 14.137], [9.818, 5.4, 18.476], [0.638, 10.493, 17.397], [3.923, 8.377, 11.763], [7.822, 9.364, 17.828], [6.254, 4.079, 16.623]]}, "structure_after_r2SCAN": {"cell_angstrom": [10.5, 10.5, 30.0], "elements": "O O Si O O Si O Si Si O O O Si O O O O O O O O O O Si O O O O O Si Si O Si Si O O O O Si O O O O Si Si O Si Si Si O O Si Si O Si O O O Si O O O Si O Si O O Si O O O Si O O Hf O O O Hf O Hf O O O O O O Hf O O Hf O O O O O Hf O Hf O Hf O Hf O Hf Hf O Hf Hf Hf O Hf O O Hf O O Hf O Hf O Hf O O O O O O O O Hf Hf O Hf O O O O Hf O Hf O O O O O P O O O P O P O O O O O O O O O O P Po P O Po O P O", "tags": "101110010000011110111100011001100101111000100010100000101101001000011010121221211211122112111121122211222212222121212122112212211112111222211212111111111111111111111111111", "positions_angstrom": [[5.528, 6.98, 15.187], [4.267, 9.809, 8.635], [2.125, 1.454, 11.513], [4.204, 4.181, 13.851], [0.656, 2.08, 11.214], [1.011, 0.326, 6.588], [6.202, 9.382, 6.714], [7.594, 1.317, 12.81], [4.406, 6.244, 7.056], [1.91, 1.123, 5.486], [3.037, 5.492, 7.447], [6.726, 3.792, 5.027], [10.164, 8.204, 6.475], [1.118, 6.472, 9.873], [9.223, 1.501, 12.791], [0.169, 2.308, 16.908], [8.855, 3.511, 11.086], [7.624, 4.59, 7.445], [2.823, 1.125, 10.056], [7.422, 10.287, 13.353], [2.288, 4.906, 11.82], [2.808, 2.5, 12.522], [8.337, 10.475, 7.705], [10.288, 6.881, 9.016], [7.386, 8.302, 8.753], [2.153, 4.156, 9.269], [8.022, 8.92, 11.291], [5.408, 3.419, 7.308], [9.9, 5.67, 8.01], [2.433, 9.052, 11.679], [8.031, 8.885, 12.901], [10.489, 1.35, 7.293], [3.357, 1.663, 6.013], [2.316, 5.441, 10.288], [8.288, 2.269, 6.373], [1.38, 8.031, 12.422], [3.748, 6.258, 10.342], [5.031, 6.496, 12.799], [7.664, 7.774, 10.219], [9.252, 4.658, 5.523], [2.946, 2.609, 7.294], [0.332, 9.541, 5.862], [2.162, 10.518, 12.292], [2.288, 4.052, 7.622], [7.985, 3.82, 6.054], [8.599, 2.178, 9.009], [7.722, 2.709, 10.256], [4.647, 9.438, 7.094], [2.782, 10.259, 9.157], [0.233, 6.815, 5.84], [1.908, 10.267, 7.812], [6.268, 4.406, 8.298], [8.918, 1.454, 7.611], [4.84, 5.424, 5.69], [2.834, 4.023, 13.092], [10.433, 8.205, 8.089], [6.231, 7.153, 10.671], [6.554, 3.731, 9.73], [7.622, 9.087, 7.368], [9.04, 6.913, 10.08], [4.16, 0.255, 6.24], [5.475, 5.844, 8.265], [9.911, 2.72, 12.016], [4.175, 7.852, 6.846], [10.364, 5.351, 6.478], [8.543, 8.26, 6.315], [1.026, 4.237, 6.621], [4.746, 7.103, 11.314], [7.204, 7.61, 13.432], [4.233, 2.712, 5.096], [7.141, 1.532, 11.211], [5.255, 3.833, 5.712], [3.156, 9.348, 20.298], [6.682, 1.308, 25.045], [6.163, 3.08, 20.985], [6.685, 4.807, 25.055], [1.43, 1.306, 25.046], [7.118, 10.041, 19.34], [2.726, 10.048, 24.676], [-0.235, 10.027, 19.407], [9.234, 4.931, 20.285], [9.452, 3.055, 23.286], [5.43, 1.205, 21.295], [8.173, 3.789, 17.834], [6.644, 5.454, 18.893], [9.123, 8.307, 25.098], [6.73, 6.554, 23.093], [6.322, 6.661, 20.71], [5.486, 4.909, 21.371], [6.726, 10.057, 23.088], [3.184, 7.731, 18.947], [0.466, 1.303, 21.478], [1.667, 1.157, 19.197], [5.666, 8.36, 21.538], [6.731, 3.064, 23.091], [3.477, 3.791, 17.629], [5.738, 3.42, 14.934], [1.478, 6.552, 23.093], [2.728, 3.051, 24.679], [6.682, 8.308, 25.046], [5.324, 9.916, 20.335], [7.995, 3.484, 20.668], [7.978, 10.054, 24.672], [4.198, 10.05, 23.286], [0.064, 1.305, 23.572], [7.979, 3.053, 24.676], [5.171, 1.784, 15.687], [7.979, 6.554, 24.678], [2.727, 6.549, 24.681], [0.064, 8.304, 23.572], [3.872, 8.301, 25.103], [4.614, 10.562, 16.505], [3.876, 4.8, 25.105], [2.853, 0.997, 16.882], [5.312, 8.302, 23.575], [6.535, 9.798, 16.895], [4.201, 6.552, 23.292], [1.255, 10.017, 20.883], [1.43, 8.301, 25.048], [0.067, 4.805, 23.576], [5.156, 7.729, 19.32], [3.455, 1.987, 18.586], [9.123, 1.302, 25.097], [9.45, 10.056, 23.28], [2.738, 5.666, 19.239], [3.871, 1.296, 25.099], [1.481, 3.061, 23.092], [8.673, 10.947, 17.447], [0.249, 4.73, 21.485], [5.91, 3.066, 18.844], [10.178, 4.15, 17.504], [5.318, 4.804, 23.58], [1.223, 8.008, 18.65], [1.296, 3.014, 20.939], [3.664, 6.262, 17.135], [4.203, 3.054, 23.292], [1.477, 10.052, 23.089], [9.126, 4.802, 25.099], [5.312, 1.302, 23.573], [8.336, 6.788, 20.557], [9.867, 7.922, 19.397], [1.434, 4.804, 25.054], [8.486, 8.503, 17.957], [9.451, 6.554, 23.289], [2.083, 9.135, 10.098], [10.519, 6.292, 13.436], [6.175, 6.516, 13.906], [4.188, 9.447, 14.776], [9.926, 4.788, 15.364], [10.313, 3.898, 13.038], [0.397, 7.822, 13.63], [4.709, 0.432, 18.59], [2.806, 5.141, 17.796], [6.917, 2.433, 13.673], [3.17, 2.875, 20.369], [1.007, 8.141, 14.928], [0.179, 8.393, 21.272], [3.508, 8.741, 17.14], [9.605, 8.617, 13.343], [0.1, 3.526, 19.327], [1.748, 4.581, 14.26], [1.467, 5.085, 17.073], [6.845, 5.194, 13.973], [6.7, 4.179, 18.08], [3.494, 7.7, 15.435], [0.232, 4.862, 14.144], [9.837, 5.929, 18.614], [0.45, 10.946, 17.611], [3.955, 8.488, 11.7], [7.701, 9.839, 17.912], [6.11, 4.335, 16.655]]}, "run_times": ["melt and quench of 2 cells with the learned potential PET-MAD, 64 runs (171 atoms): 2,550 to 6,141 s each on 4 vCPUs (AMD EPYC, Intel Xeon).", "r²SCAN relaxation, 126 runs (171 atoms): 370 to 3,231 s each on 16 vCPUs (AMD EPYC, Intel Xeon).", "HSE06 single point, 4 runs (171 atoms): 713 to 1,000 s each on 16 vCPUs (AMD EPYC)."]}